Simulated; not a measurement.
{"formula": "Tb3ONSe2", "space_group": "C2/m", "property": "point defect", "of": {"defect": "As on Se's site", "site": ["Se", "4i", 0.3702, 0, 0.5289]}, "method": {"name": "r²SCAN supercell at one k-point, searched from several starting structures in PBEsol, relaxed in VASP, given its energies by single points in our DFT code, corrected for its size, and set against HSE06's band edges", "program": "VASP 6.6.1 for the supercells' structures, with our DFT code for their energies, our DFT code for the band edges and the permittivity, and pydefect 0.10.1 for the correction", "known_error": "Twenty-four acceptors' levels were 0.26 eV from measured ones on average, and mostly too deep, and localised holes were up to 0.8 eV too deep; formation energies were 0.5 eV off for Schottky and Frenkel pairs, nearly all in halides, and a like calculation of neutral oxygen vacancies was 0.8 eV off. All those tests but the oxygen vacancies' had VASP's energies for the supercells, and not our DFT code's. The cells weren't relaxed again in our DFT code, which would usually change the energies only slightly."}, "notes": ["Aligned by the mean electrostatic potential, HSE06's valence-band top lies 0.35 eV below r²SCAN's, and its conduction-band bottom 0.13 eV above r²SCAN's, whose gap is 2.45 eV with the supercell's settings. The 4f electrons of Tb are held in the core, so any band edge, level or trapping that they would bring is left out. Unless it is said below, a deep level stays put while those edges move, so its depth changes by that edge's shift.", "A real Tb ion may take a hole itself, and turn tetravalent, so a state or level that has holes on other atoms may not be real.", "The remaining notes are on the crystal's structure and ground state.", "Tb is calculated as trivalent, with its 4f electrons held in the core, so their moment and levels are left out. Its PAW file is pslibrary's, regenerated with an added f projector that was set by agreement with VASP.", "Tb's filled 4f level can really lie above the anions' bands, and narrow the gap greatly.", "The gap in r²SCAN is usually too narrow, unless a real 4f level lies inside it."], "caution": "Some of these results are doubtful; see the notes after them.", "values": {"host_band_gap_eV": 2.94, "stable_charges": [1, 0, -1], "further_charges_may_be_stable": true, "transition_levels": [{"charges": "+1/0", "above_valence_band_eV": null, "below_conduction_band_eV": null}, {"charges": "0/-1", "above_valence_band_eV": 1.15, "below_conduction_band_eV": 1.79, "kind": "hole localised at the defect"}], "formation_energy_with_fermi_level_at_valence_band_top_eV": {"+1": null, "0": 1.55, "-1": 2.7}, "formation_energy_with_fermi_level_in_mid_gap_eV": 1.24, "growth_for_these_energies": {"favours_the_defect": "most", "chemical_potentials_from_elements_at_0_K_eV": {"As": -0.8, "Se": -1.88}, "in_equilibrium_with": ["N₂ gas at 1000 K and 1 bar", "solid Tb₄N₂Se₃ from the Materials Project", "solid TbN from the Materials Project", "solid Tb₆As₅Se from Alexandria"]}, "unpaired_electrons": {"+1": null, "0": 1, "-1": 0}}, "structure": {"cell": {"a": 15.548, "b": 3.914, "c": 9.753, "beta": 98.17}, "sites": [["Tb", "4i", 0.0476, 0, 0.2586], ["Tb", "4i", 0.1943, 0, 0.675], ["Tb", "4i", 0.3926, 0, 0.0555], ["O", "4i", 0.4627, 0, 0.8623], ["N", "4i", 0.0952, 0, 0.811], ["Se", "4i", 0.2141, 0, 0.1497], ["Se", "4i", 0.3702, 0, 0.5289]], "relaxed_in": "r²SCAN", "starting_structure": "a calculated one from the Materials Project"}, "ground_state": {"method": "r²SCAN", "program": "our DFT code", "energy_above_hull_meV_per_atom": 2, "magnetic_order_without_4f_moments": "none"}, "notes_on_the_results": {"notes": ["Charges from +3 to −1 were calculated, in a supercell of 56 atoms whose images lie 9.7 Å apart. There, at one mean-value k-point, away from Γ, VASP relaxed 17 defect structures with PBEsol, and then, with r²SCAN, the best at each charge that the defect held. A relaxation stops, often at its first step in the second functional, once it is predicted to gain under 4 meV more in the first or 8 meV in the second, and that gain is counted. One that runs out of steps may have up to 50 meV left. The size correction (after Kumagai and Oba) uses a static permittivity of 13.0 to 16.6 by axis. Of two sites it is on the one that is lowest at a charge of −1, by 0.05 eV in PBEsol. Its other charges were started only there, and on another site its levels may differ.", "The formation energies and levels are from single points in our DFT code with r²SCAN, at the same k-point, on the structures that VASP relaxed: the perfect cell's and the defect's at charges of +3, +2, +1, 0 and −1, and also as the trapped hole distorts it. The elements' energies are our DFT code's too, as the chemical potentials are. The structures, the spins, the orbitals that decide which states count and the relaxation that follows a capture are VASP's. So are r²SCAN's own gap and band edges above. Our DFT code holds the 4f electrons of Tb in the core too, with an f projector that was set by agreement with VASP.", "The level (+1/0) isn't settled, since if the localised hole comes out too deep, it comes out too near the valence band. At the level (0/−1) the hole is localised on a single As (one with 5 Tb neighbours). Its energy is taken from the orbital that it empties, in the distorted cell with that orbital filled, since r²SCAN would spread it out, and moves with the valence-band top from r²SCAN to HSE06. In our tests holes that spread this far over their neighbours came out 0.2 to 0.3 eV too deep in a cell of the usual size. It isn't clear whether one of its orbitals shifts with a band edge from r²SCAN to HSE06, which leaves its level (+2/+1) unsettled.", "At a charge of −1, it has 5 Tb at 2.81 to 3.32 Å and 1 O at 3.40 Å, where Se had 5 Tb at 2.87 to 3.26 Å and 1 O at 3.36 Å. At a charge of +1, it has 1 Se at 2.55 Å, 4 Tb at 3.02 to 3.06 Å and 1 O at 3.46 Å, where Se had 5 Tb at 2.87 to 3.26 Å and 1 O at 3.36 Å (of which 1 Tb is now 4.29 Å away), and lies 0.9 Å off the site. At a charge of +2, with one unpaired electron and 35% of the atoms' spin on one As, it has 1 Se at 2.45 Å, 2 Tb at 3.09 Å and 1 O at 3.47 Å, where Se had 5 Tb at 2.87 to 3.26 Å and 1 O at 3.36 Å (of which 3 Tb are now 3.13 to 4.27 Å away), and lies 0.9 Å off the site, and one Se atom has moved 0.8 Å towards the defect's site. At a charge of 0 the defect has the localised hole. 45% of its orbital is on one As, with 8% on one Se nearby. The As's 5 bonds to Tb, of 2.81 to 3.32 Å, lengthen by between 0.05 and 0.34 Å. The As moves 0.24 Å relative to those neighbours.", "The competing phases have Tb only as trivalent, so a real phase with another valence could raise the defect's least cost. These energies put the crystal 2 meV per atom above its competing phases of other formulas, which is within the functional's error, so it is taken as level with them, which narrows the chemical potentials' range or fixes them.", "The following capture's numbers are only for information, and aren't settled, since the carrier is loosely trapped, and in GaN such a one's emission came out 0.8 eV too low. At a charge of 0 the defect can capture an electron from the conduction-band bottom, which frees 1.78 eV. The atoms then move, by 3.6 amu^½ Å in mass-weighted distance, and give 0.43 eV to phonons, so the emission peaks at 1.35 eV. Of that relaxation, 0.18 eV is the correction for the cell's size, mostly for the ions' polarisation beyond it. The motion and its forces are only those within the cell. By the forces that set off that motion, the phonons' mean energy is 30 meV, and so the Huang–Rhys factor is 14. That makes the band 0.27 eV wide at half its height in the cold, and 0.37 eV at 300 K. The two states' parabolas cross 1.1 eV up, which is the classical barrier to capture without light. Any error in HSE06's gap passes into these energies.", "The energy at a charge of +2 turns on whether one of its orbitals shifts with a band edge from r²SCAN to HSE06, so neither that nor its levels are settled. Whether a charge more positive than +1 is stable isn't known, since that turns on an energy that this method can't give.", "N₂ and O₂ are taken as no richer than at 1000 K and 1 bar, and all else is at 0 K. With the Fermi level less than 0.23 eV below the conduction-band bottom its energy is below zero, so it would form until it had pushed the Fermi level back.", "The charge 0 came out stable by no more than this method's error, so it may not be stable at all. Only the nearest neighbours are listed, so longer bonds may be left out. HSE06 often makes so wide a gap too narrow, by a few tenths of an eV or, in the widest, by over 2 eV, so levels may lie further from one edge or both than is given, and one just inside the true gap may be missed. The edges' error also passes into the formation energies of charged states, and of those with a shallow or localised carrier.", "With two or more holes, this defect may have a lower structure than the search found, since the atoms around it can then bond or move in more ways than were tried. So the values that this is likeliest to change aren't given, and the others are for the structures that were found."]}, "run_times": {"this_property": ["Our DFT code, r²SCAN single point (14 atoms, 36 k-points): 11 s on 4 vCPUs (AMD EPYC).", "Our DFT code, HSE06 single point with band energies (14 atoms, 36 k-points, bands at 2 k-points): 2.6 min on 16 vCPUs (AMD EPYC).", "Our DFT code, r²SCAN single point with band energies (14 atoms, 81 k-points, bands at 4 k-points): 24 s on 4 vCPUs (AMD EPYC).", "Our DFT code, r²SCAN DFPT Γ-point phonons, permittivity and Born charges with their ground state (14 atoms, 60 k-points, 768-point k-mesh for the field's response in a reduced basis): 24 min on 16 vCPUs (AMD EPYC).", "pydefect, finite-size charge corrections, 25 runs: 2 to 4 s each on 4 vCPUs, summing to 65 s.", "Our DFT code, r²SCAN single point, 7 runs (56 atoms, 1 k-point): from 14 s to 86 s (spin-polarised, charged cell) on 16 vCPUs (Intel Xeon), summing to 6.0 min.", "Our DFT code, r²SCAN single point with band energies (14 atoms, 81 k-points, bands at 14 k-points): 15 s on 16 vCPUs (Intel Xeon).", "Its runs, timed or not, include those on the perfect crystal, and any on an element, but not those behind its hull of competing phases."]}}